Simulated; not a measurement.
{"formula": "C10H8CdN6S2", "space_group": "Cmce", "property": "band gap", "method": {"name": "HSE06, without phonons or spin–orbit coupling, but for the values that name the coupling", "program": "dft", "known_error": "In our tests on 150 semiconductors to which it gave 1 to 4 eV, HSE06 missed the measured gap by 0.3 eV on average, and was up to about 1 eV too narrow in ionic ones."}, "notes": ["HSE06's band edges were sought on its k-mesh, at points where the ground state's bands lie at or near their edges, and where its own levels pointed to a narrower gap. So a place that symmetry doesn't fix is usually taken from those bands, and is only rough.", "Coordinates of k are in the reciprocal axes of the conventional cell."], "values": {"band_gap_eV": 3.15, "gap_type": "indirect", "valence_top_at": "near k = (0, 0, 0.33)", "conduction_bottom_at": "Γ", "least_direct_gap_eV": 3.21, "least_direct_gap_at": "Γ", "band_gap_with_spin_orbit_eV": 3.15}, "structure": {"cell": {"a": 9.979, "b": 14.988, "c": 8.576}, "sites": [["Cd", "4a", 0, 0, 0], ["C", "8e", 0.25, 0.0363, 0.25], ["C", "8e", 0.25, 0.2147, 0.25], ["C", "8f", 0, 0.1217, 0.6983], ["C", "16g", 0.1719, 0.1665, 0.1468], ["N", "8f", 0, 0.1167, 0.8363], ["N", "16g", 0.1687, 0.0772, 0.1501], ["H", "8e", 0.25, 0.2868, 0.25], ["H", "8e", 0.25, 0.4639, 0.25], ["H", "16g", 0.1102, 0.1991, 0.0596], ["S", "8f", 0, 0.1307, 0.5114]], "relaxed_in": "r²SCAN+rVV10", "starting_structure": "a measured one from the Crystallography Open Database"}, "ground_state": {"method": "r²SCAN+rVV10", "program": "dft", "energy_above_hull_meV_per_atom": 245, "band_gap_eV": 2.28, "magnetic_order": "none"}, "notes_on_the_results": {"notes": ["At their nearest, the two edges' k-points lie 0.24 Å⁻¹ apart.", "Spin–orbit coupling doesn't change the gap in r²SCAN on this structure, and so is taken not to change HSE06's.", "The remaining notes are on the crystal's structure and ground state.", "Its volume ends 6% smaller than in the measured structure from which it began. The calculation leaves out thermal and zero-point expansion."]}, "run_times": {"this_property": ["HSE06 single point with band energies (54 atoms, 3×3×3 k-mesh, bands at 8 k-points): 58 s on 32 vCPUs (AMD EPYC).", "r²SCAN single point (54 atoms, 16 k-points): 23 s on 4 vCPUs (AMD EPYC).", "r²SCAN single point (54 atoms, 72 k-points): 13 s on 16 vCPUs (AMD EPYC).", "r²SCAN single point with band energies, 3 runs (54 atoms, 16 k-points): from 12 s (bands at 14 k-points) to 21 s (bands at 59 k-points) on 16 vCPUs (AMD EPYC), summing to 50 s.", "r²SCAN+SOC single point with band energies (54 atoms, 16 k-points, with a search for the band edges over many further k-points): 31 s on 16 vCPUs (AMD EPYC).", "Together these used 58 vCPU-minutes.", "Of these, the runs added for a study of the band edges with spin–orbit coupling (methods run: r²SCAN, r²SCAN+SOC) used 27 vCPU-minutes.", "A calculation may also rest on runs that weren't added for it."]}}